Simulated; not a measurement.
{"formula": "Mg14MnVO16", "space_group": "P4/mmm", "property": "relaxed structure and formation energy", "method": {"name": "r²SCAN+U (U = 1.7 eV on Mn and 1 eV on V)", "program": "dft", "known_error": "On oxides and halides with a U in our tests, it missed measured formation enthalpies by 0.03 eV per atom and volumes by 1% on average. Its competing phases and elements may have used any of our builds. Put on one zero, their energies agreed within 0.13 meV per atom in nine of ten, but about one magnetic run in fifty ended in another state."}, "notes": ["A learned potential took the relaxation's first steps, and DFT finished it. No distortion of lower symmetry was looked for, except any that an order of spins or orbitals brings, so the crystal may be unstable against one.", "The hull is built from a list of measured and predicted phases of these elements, in the same method. Most of those were relaxed by a learned potential and then loosely by DFT, which in a few left the potential's cell as it was.", "The energies of the metals with a U, and of O₂, F₂ and Cl₂, each have a shift that is fitted to measured formation enthalpies.", "A label such as Mg1 counts that element's sites, in the structure's order.", "The formation energy is relative to hcp Mg, Mn's fitted energy, V's fitted energy and O₂'s fitted energy.", "The relaxed crystal is itself among the listed phases, one from the Materials Project.", "In our tests on oxides, the gap in r²SCAN with a U missed measured ones by 0.5 eV on average, and was about as often too wide as too narrow.", "r²SCAN+U can choose the wrong magnetic order, or give one to a crystal that really has none."], "caution": "Some of these results are doubtful; see the notes after them.", "values": {"formation_energy_eV_per_atom": -2.911, "energy_above_hull_meV_per_atom": 20, "band_gap_eV": 2.39, "density_g_per_cm3": 3.84, "volume_Å3_per_atom": 9.48, "magnetic_order": "antiferromagnetic", "kind_of_order_is_decided_in_this_method": true, "net_moment_μB_per_formula_unit": 0.0, "dimensions_of_bonding": 3, "is_polar": false, "nearest_neighbours_Å": {"Mg–O": 2.06, "Mn–O": 2.12, "V–O": 2.12}, "neighbours": {"Mg1": "6 O (2 at 2.06, 2 at 2.08 and 2 at 2.12 Å) [MgO₆ octahedron]", "Mg2, Mg3 and Mg4": "6 O at 2.10 to 2.13 Å [MgO₆ octahedron]", "Mn": "6 O (2 at 2.12 and 4 at 2.17 Å) [MnO₆ octahedron]", "V": "6 O (2 at 2.12 and 4 at 2.15 Å) [VO₆ octahedron]", "O1": "2 Mn at 2.12 Å and 4 Mg at 2.13 Å", "O2": "2 V at 2.12 Å and 4 Mg at 2.12 Å", "O3 and O4": "6 Mg at 2.10 to 2.12 Å", "O5": "5 Mg (1 at 2.06 and 4 at 2.12 Å) and 1 Mn at 2.17 Å", "O6": "5 Mg (1 at 2.08, 2 at 2.11 and 2 at 2.12 Å) and 1 V at 2.15 Å"}, "shortest_distances_of_other_pairs_Å": {"Mg–Mg": 2.98, "Mg–V": 2.99, "Mg–Mn": 3.0}, "lowest_mixture_of_other_formulas": [{"formula": "MgO", "space_group": "Fm-3m", "share_of_atoms": 0.875, "formation_energy_eV_per_atom": -3.047, "structure_is_from": "the Materials Project"}, {"formula": "MnV2O4", "space_group": "I4_1/a", "share_of_atoms": 0.109, "formation_energy_eV_per_atom": -2.418, "structure_is_from": "the Materials Project"}, {"formula": "Mn", "share_of_atoms": 0.016}], "energy_above_that_mixture_meV_per_atom": 20}, "structure": {"cell": {"a": 8.465, "c": 4.233}, "sites": [["Mg", "2e", 0, 0.5, 0.5], ["Mg", "4k", 0.2506, 0.2506, 0.5], ["Mg", "4l", 0.2521, 0, 0], ["Mg", "4n", 0.2492, 0.5, 0], ["Mn", "1b", 0, 0, 0.5], ["V", "1d", 0.5, 0.5, 0.5], ["O", "1a", 0, 0, 0], ["O", "1c", 0.5, 0.5, 0], ["O", "2f", 0, 0.5, 0], ["O", "4j", 0.25, 0.25, 0], ["O", "4m", 0.2568, 0, 0.5], ["O", "4o", 0.2462, 0.5, 0.5]], "relaxed_in": "r²SCAN+U (U = 1.7 eV on Mn and 1 eV on V)", "before_relaxation": {"source": "a calculated one from the Materials Project", "space_group": "P4/mmm", "cell": {"a": 8.578, "c": 4.296}, "sites": [["Mg", "2e", 0, 0.5, 0.5], ["Mg", "4k", 0.2506, 0.2506, 0.5], ["Mg", "4l", 0.2521, 0, 0], ["Mg", "4n", 0.2492, 0.5, 0], ["Mn", "1b", 0, 0, 0.5], ["V", "1d", 0.5, 0.5, 0.5], ["O", "1a", 0, 0, 0], ["O", "1c", 0.5, 0.5, 0], ["O", "2f", 0, 0.5, 0], ["O", "4j", 0.25, 0.25, 0], ["O", "4m", 0.2568, 0, 0.5], ["O", "4o", 0.246, 0.5, 0.5]]}}, "notes_on_the_results": {"notes": ["Through its 6 O, each Mg shares edges with 10 to 12 Mg, 0 to 2 Mn and 0 to 2 V, and corners with 2 to 6 Mg (Mg–O–Mg 177 to 180°), 0 to 2 Mn and 0 to 2 V. Through its 6 O, Mn shares edges with 12 Mg, and corners with 4 Mg and 2 Mn (Mn–O–Mn 180°). Through its 6 O, V shares edges with 12 Mg, and corners with 4 Mg and 2 V (V–O–V 180°).", "Another structure of this formula, one from the Materials Project in space group Pmmm, lies 1 meV per atom above the crystal, which counts as a tie, and has nearly the same volume.", "The lowest calculated mixture of competing phases rests on the fitted energy of Mn, with which that metal's compounds are usually off by 0.1 eV for each of its atoms, and seldom by over 0.3. Alloys and other metal-rich compounds of Mn are left out in r²SCAN+U, and one of them might lower the mixture.", "Occupations of the d shells' natural orbitals, out of 1 for each spin, with U = 1.7 eV on Mn and 1 eV on V: Mn, majority 1.00 × 4, 0.99 and minority 0.12, 0.10, 0.04 × 3; V, majority 0.99 × 3, 0.16 × 2 and minority 0.14, 0.13, 0.06 × 2, 0.05.", "Whether the band gap is direct is left open, since the calculated cell, of 64 atoms, is nearly 32 copies of a smaller one, whose bands it folds together."]}, "run_times": {"relaxation_and_ground_state": ["The learned potential PET-OMat, first guess at the structure, which DFT may not use (32 atoms): 8 s on 4 vCPUs (AMD EPYC).", "r²SCAN+U single point, 3 runs (32 atoms, 32 k-points, spin-polarised): from 16 s (light settings) to 25 s on 4 vCPUs (AMD EPYC), summing to 59 s.", "r²SCAN+U single point, 8 runs (spin-polarised): from 12 s (64 atoms, 16 k-points, light settings) to 50 s (64 atoms, 5×5×5 k-mesh) on 16 vCPUs (AMD EPYC), summing to 2.9 min.", "r²SCAN+U relaxation, 2 runs (spin-polarised): 19 s (32 atoms, 32 k-points, 5 steps) and 47 s (64 atoms, 5×5×5 k-mesh, 4 steps) on 16 vCPUs (AMD EPYC).", "r²SCAN+U single point with band energies, 2 runs (64 atoms, 5×5×5 k-mesh, spin-polarised): 43 s (bands at 19 k-points) and 66 s (bands at 52 k-points) on 16 vCPUs (AMD EPYC).", "Together these used 98 vCPU-minutes."]}}